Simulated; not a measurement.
{"formula": "BiOI", "space_group": "P4/nmm", "property": "the electronic and static permittivities, Born charges and optical vibrations at Γ", "method": {"name": "the dielectric response, starting from the crystal as relaxed in revPBE+D3", "program": "our DFT code", "run_in": "revPBE+D3", "as_run": ["Our DFT code calculated the response to a field and the vibrations at Γ by perturbation theory in revPBE+D3, for the relaxed crystal. The k-mesh may be coarse for the vibrations. It wasn't refined further, since a small error in their forces would change the static permittivity by under 4%."], "by_quantity": ["birefringence: revPBE+D3, of the electrons alone, at long wavelengths; in size", "refractive index: revPBE+D3, of the electrons alone, at long wavelengths"], "in_general": "Perturbation theory gives the electronic permittivity and, except in most magnets, the Born charges. Where it can't take the ground state's functional, another stands in. Harmonic vibrations give the ions' part. Against measurements, r²SCAN's electronic permittivity was typically 5% off (HSE06's 2%), at worst 31% high or 66% low, and the top frequency 3%. Across 120 crystals, r²SCAN's static permittivity was typically 4% off below 20, and 21% above. Our DFT code gives the electrons' response and force constants. A repeat uses VASP. Our own scripts take slopes where runs give only forces or Berry phases, impose symmetry and sum rules, find the modes, and apply Gonze and Lee's formulas."}, "notes": ["Our DFT code calculated the response to a field and the vibrations at Γ by perturbation theory in revPBE+D3, for the relaxed crystal. The k-mesh may be coarse for the vibrations. It wasn't refined further, since a small error in their forces would change the static permittivity by under 4%."], "structure": {"origin_choice": 2, "cell": {"a": 3.999, "c": 8.955}, "sites": [["Bi", "2c", 0.25, 0.25, 0.1384], ["O", "2a", 0.75, 0.25, 0], ["I", "2c", 0.25, 0.25, 0.6595]], "relaxed_in": "revPBE+D3", "starting_structure": "a measured one from the Crystallography Open Database"}, "values": {"electronic_permittivity": 8.04, "static_permittivity": 43.7, "refractive_index": 2.835, "birefringence": 0.432, "lowest_optical_vibration_at_Γ_in_cm⁻¹": 54, "highest_vibration_at_Γ_without_the_longitudinal_shift_in_cm⁻¹": 427, "highest_vibration_at_Γ_with_the_longitudinal_shift_in_cm⁻¹": 479}, "notes_on_the_results": {"notes": ["Electronic permittivity ε∞, with the ions held: 8.83 in the plane of a and b and 6.45 along c, with a mean of 8.04. Well below the gap and above the vibrations, the mean gives a refractive index of 2.835, and the birefringence is 0.432, with the lower index for a field along c.", "Born charges in e, as means over directions: Bi +5.18 (principal values +3.57, +5.98 and +5.98), O −3.39 (principal values −3.83, −3.83 and −2.50), I −1.79 (principal values −2.15, −2.15 and −1.07).", "Static permittivity, with the ions free and the cell held: 60.3 in the plane of a and b and 10.4 along c, with a mean of 43.7. Of the 35.6 that the ions add to the mean, 27.3 comes from the vibration at 54 cm⁻¹ (kinetic energy 62% I and 38% Bi) and 7.06 from that at 248 cm⁻¹ (95% O). The polar vibrations' mean frequency, weighted by what each adds and taken over inverse squares, is 61 cm⁻¹.", "Optical vibrations at Γ, without the longitudinal shift, in cm⁻¹: 54* (×2), 64 (×2), 70 (×2), 93*, 94, 152, 248* (×2), 352, 400 (×2), 427*. Those marked * are infrared-active. The lowest one's kinetic energy is 62% I and 38% Bi, and the highest one's 95% O. With the field that a long polar wave brings, the highest frequency in any direction is 479 cm⁻¹."]}, "run_times": {"this_calculation": ["Our DFT code, revPBE+D3 DFPT Γ-point phonons, permittivity and Born charges with their ground state (6 atoms, 100 k-points, further k-points of its own for the field's response): 34 s on 4 vCPUs (AMD EPYC)."]}}